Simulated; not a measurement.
{"fragment": "Ir(CH2CHCH2)2", "formula": "IrC6H10", "face": "Ir(211)", "about": "Part of a network of reactions for the thermal atomic layer deposition of Ir on itself. The slab was cut from the crystal at rev-vdW-DF2's lattice (a = 3.859 Å), and is 8.5 Å thick, with its lowest 50% of atoms held. It has (111) terraces three atoms wide, between (100) steps. In rev-vdW-DF2's tests of this slab with Cl, CO and an adatom, a finer k-mesh than the energies' moved an energy of adsorption by up to 0.008 eV (0.4%), a wider cell (where the site was the same) by 0.009 eV (0.5%), and more held layers by 0.02 eV (1.2%), where the percentages are of those energies' mean size.", "method": "Plane-wave PAW DFT. rev-vdW-DF2 made the structures and vibrations, from starts that learned potentials proposed, and r²SCAN+rVV10, optB88-vdW and RPBE are single points on those structures. optB88-vdW is close kin to rev-vdW-DF2, so their agreement shows little, and RPBE has no dispersion, so it binds large fragments too weakly. A star marks what is adsorbed. Each fragment is alone in its cell on a clean face, where a film that grows is crowded and rough. Energies are electronic, with no zero-point energy unless they say so. The slab is Ir72, with its lowest 36 atoms held, in a cell of 1.09 nm² by 25 Å, with a dipole correction. Its k-mesh is 2×2 shifted for structures and 3×3 shifted for energies, which are extrapolated from a Gaussian smearing of 0.2 eV. Each energy had a search for lower electronic states. rev-vdW-DF2's also tested for a magnet, and the other methods have spin only where it found one. Free molecules and solids were relaxed in rev-vdW-DF2 too, in cells and meshes of their own, and each method has one cutoff for them and the slab. Atoms count as bonded within 1.22 times the sum of their covalent radii plus 0.1 Å, and hollows of different stacking aren't told apart. Wavenumbers are with the slab held still, so by the reduced mass the stretch of a bond to one of its atoms is too low, by up to about half where that atom is much the lighter.", "search": "The learned potential PET-MAD relaxed 112 starts, which were made by docking it at random sites. It then tried 96 changes to the lowest. Another learned potential relaxed 144 more starts. DFT relaxed 4 of the proposed structures.", "known_errors": ["Against 9 binding energies of H, O and small molecules on Ru, Rh and Ir, derived from measurements, the mean absolute error was 0.33 eV (29% of the mean size) in rev-vdW-DF2, 0.49 (43%) in r²SCAN+rVV10, 0.33 (29%) in optB88-vdW and 0.29 (25%) in RPBE. In rev-vdW-DF2, all of them were too strong. RPBE's error is mostly that of NH₃ and two alkanes, which it binds too weakly or not at all. In rev-vdW-DF2, 7 differences between them of over 0.2 eV (0.61 on average) were 25% off, and 100% had the right sign. So rev-vdW-DF2 missed our pass mark (0.2 eV and 25%, with differences under 50% off and 85% right in sign). Trends between faces are barely tested. No measured case had a halogen, a precursor or a large ligand, or was on Mo or a compound.", "In all 26 whole reactions that were checked against tabulated enthalpies (of metal halides, carbonyls and RuO₄), all four methods put the way from the gaseous precursor to the film too far uphill, by a mean 1.6 to 1.9 eV a molecule (47% to 57% of the mean size). Their spread doesn't show this error, and how it's shared among the steps is unknown.", "A random 75 early fragments were searched again, about three times as hard and from another seed. In rev-vdW-DF2 that found a state over 0.1 eV lower (3% of a mean formation energy) in 6 of them, by at most 0.8 eV. The larger ones among them had had about 50 to 65 starts on PET-MAD, where later ones have 112."], "first_starts_that_became_something_else_on_PET-MAD": {"IrH(CH2CHCH2)(CH2CHCH)*": 3, "Ir(CH2CHCH2)(CH2CHCH)* + H*": 3, "Ir(CH2CHCH2)* + CH2CHCH2*": 3, "Ir(CH2CHCH2)(CH2CCH2)* + H*": 2, "others": 1}, "formation_energy_eV": {"reaction": "Ir(solid) + 6 CH4(g) → Ir(CH2CHCH2)2* + 7 H2(g)", "rev-vdW-DF2": 3.01, "r²SCAN+rVV10": 3.19, "optB88-vdW": 3.05, "RPBE": 5.3, "range": "2.29 eV, 63% of their mean size (0.18 eV without RPBE)", "signs": "agree"}, "in_rev-vdW-DF2": {"bonded": "Ir to 5 Ir; C to 1 Ir (×3)", "bonds_to_the_slab_Å": {"Ir1–Ir(s)": [2.63, 2.65, 2.67, 2.74, 2.75], "C2–Ir(s)": [2.09], "C5–Ir(s)": [2.21], "C10–Ir(s)": [2.12]}, "own_bonds_Å": {"C2–C5": 1.48, "Ir1–C7": 2.1, "C5–C7": 1.49, "Ir1–C13": 2.2, "C10–C13": 1.49, "Ir1–C15": 2.15, "C13–C15": 1.42}, "bader_charge_e": -0.11, "bader_charges_e": {"Ir1": 0.26, "C2": -0.13, "C5": -0.09, "C7": -0.1, "C10": -0.14, "C13": -0.07, "C15": -0.1}, "work_function_eV": {"clean": 5.53, "with_it": 4.62}, "d_band_centre_of_the_bonded_atoms_when_clean_eV": -2.07, "largest_move_of_a_slab_atom_Å": 0.12, "wavenumbers_cm-1": "70 82 93 109 114 127 166 189 207 345 378 390 401 446 495 509 573 642 643 718 747 846 866 889 899 921 953 986 1012 1037 1041 1088 1142 1155 1196 1283 1338 1359 1375 1389 1444 2677 2903 2918 2933 2966 2989 2994 3004 3019 3077", "poses_and_their_eV_above_it_on_the_structures_mesh": [["Ir to 5 Ir; C to 1 Ir (×3)", 0.0], ["Ir to 5 Ir; C to 1 Ir; H to 1 Ir (×2); C to 2 Ir", 0.22], ["Ir to 5 Ir; C to 1 Ir (×2)", 0.36], ["Ir to 5 Ir; C to 1 Ir (×4)", 0.56]], "structure_Å": "Ir1 0.00 0.00 0.87; C2 -3.86 1.22 1.95; H3 -4.68 0.88 2.60; H4 -3.66 2.29 2.07; C5 -2.65 0.36 2.01; H6 -2.78 -0.55 2.63; C7 -1.32 1.00 2.16; H8 -1.34 2.06 1.85; H9 -0.92 0.92 3.19; C10 0.43 -2.72 2.05; H11 1.46 -3.17 2.06; H12 -0.25 -3.40 2.58; C13 0.41 -1.33 2.57; H14 -0.33 -1.13 3.35; C15 1.47 -0.40 2.39; H16 1.57 0.45 3.08; H17 2.41 -0.73 1.94; Ir(s) -1.05 1.00 -1.33; Ir(s) 1.09 -0.76 -1.43; Ir(s) 1.40 1.81 -0.63; Ir(s) -0.33 -2.53 0.09; Ir(s) -2.54 -0.75 0.10; Ir(s) -4.64 0.89 0.03"}, "run_times": ["a search for a fragment's poses with the learned potential PET-MAD (89 atoms): 967 s on 16 vCPUs (AMD EPYC).", "relaxations with a learned potential, and not DFT (89 atoms): 37 s on one shared H100.", "rev-vdW-DF2 relaxation of a slab, 5 runs (72 to 89 atoms): 37 to 267 s each on 16 vCPUs (AMD EPYC, Intel Xeon).", "rev-vdW-DF2 single point on a slab, with a search for lower electronic states, 3 runs (72 to 89 atoms): 23 to 500 s each on 16 vCPUs (AMD EPYC, Intel Xeon).", "r²SCAN+rVV10 single point on a slab, with a search for lower electronic states, 2 runs (72 to 89 atoms): 120 to 190 s each on 16 vCPUs (AMD EPYC).", "optB88-vdW single point on a slab, with a search for lower electronic states, 2 runs (72 to 89 atoms): 48 to 177 s each on 16 vCPUs (AMD EPYC, Intel Xeon).", "RPBE single point on a slab, with a search for lower electronic states, 2 runs (72 to 89 atoms): 37 to 69 s each on 16 vCPUs (AMD EPYC, Intel Xeon).", "rev-vdW-DF2 force constants of an adsorbate by finite differences in the DFT code, 3 runs (89 atoms): 542 to 778 s each on 16 vCPUs (AMD EPYC)."]}